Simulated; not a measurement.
{"material": "HfSn on InAlAs₂(001)", "family": "metallic compounds on III–V and II–VI semiconductors", "design": {"semiconductor": "InAlAs2", "face": "(001)", "contact": "HfSn"}, "name": "HfSn on InAlAs₂(001)", "semiconductor": "InAlAs2", "semiconductor_face": "(001)", "contact": "HfSn", "contact_structure": "relaxed from COD 2310242", "contact_space_group": "P2_13", "spin": "none, so any magnetic order is left out", "terminating_element": null, "segregated_element": null, "method": "Periodic cells of alternating semiconductor and contact, each with two interfaces and its own orientation of the contact, which takes the strain. The learned potential PET-MAD chose each cell's endings and arrangement. Our DFT code then relaxed all but the semiconductor's middle in r²SCAN (PAW, 480 eV). A barrier joins r²SCAN's Fermi level to the bulk's HSE06 band edges through the electrostatic potential in that middle, with spin–orbit coupling in the valence edge. It and the interface energy are means of the cell's two interfaces. The interface energy is against the bulk semiconductor and the strained contact, whose strain energy is the learned potential's, at the chemical potentials given, which are in the middle of any range that is left free, and against the pure element for any added atoms. That with no reservoir has each cell at the potentials that favour it least, of those that the two crystals allow with the difference between the two mixed elements held as given. A relaxation has settled once its forces are under 0.12 eV/Å and the next step promises under 0.03 eV, or once they are under 0.35 eV/Å and two steps have gained under 0.03 eV.", "check_against_measurements": {"summary": "This method failed its comparison with measurements on such contacts. Against 47 published barriers of cleanly laid contacts on III–V crystals, nearly all pure metals and two on an antimony-covered face, it was 0.30 eV off (root mean square), and 0.19 eV too low on average. The difference between two contacts on one crystal was 0.22 eV off, which is worse than the 0.17 eV of predicting none, though the difference between two semiconductors under one metal did beat that. These compounds, the ordered alloys and interface energies are unchecked. So these values are this method's, and aren't known to be a real contact's.", "properties": {}}, "notes": ["arsenic's chemical potential is against its layers as r²SCAN relaxed them, which lie much further apart than in grey arsenic", "every interface is clean and at 0 K; the search lets the outer 3 to 4 Å of each crystal mix, which for a reactive metal can take up most or all of the contact, as that may be only 11 Å thick", "the search is short and can miss the lowest arrangement, and the barriers have no image lowering or band bending", "the k-mesh is shifted to leave out the zone's centre, so states at a band's very edge aren't sampled; a negative barrier means that the Fermi level lies in the band, and its size is rough", "VASP supplied the band edges' small steps from the k-mesh to the true extrema, and the spin–orbit shift", "the two mixed elements' chemical potentials differ as the energies of formation of InAs and AlAs do, or as nearly as the contact allows", "InAlAs₂ is an ordered crystal, which stands for the alloy with equal parts"], "caution": "Some of these results are doubtful; see the notes after them.", "electron_barrier_eV": 0.46, "hole_barrier_eV": 0.9, "hse06_band_gap_eV": 1.36, "interface_energy_J_per_m2": 0.45, "interface_energy_with_no_reservoir_J_per_m2": 0.72, "values_are": "means over the cells", "cells_without_a_result": 0, "barrier_standard_error_eV": 0.25, "barrier_standard_error_is": "from these cells' scatter", "chemical_potentials_against_the_elements_eV": {"In": -0.37, "Al": -0.85, "As": -0.37, "Hf": -0.36, "Sn": -0.36}, "cells": [{"contact_face": "(100)", "contact_strains_percent": [4.2, 4.2], "area_angstrom2": 69.1, "formula": "Al16As37Hf27In16Sn24", "electron_barrier_eV": 0.71, "hole_barrier_eV": 0.65, "interface_energy_J_per_m2": 0.29, "rough_electron_barriers_at_the_semiconductors_upper_and_lower_faces_from_the_field_in_its_middle_eV": [0.63, 0.79], "k_mesh": [4, 4, 1], "largest_force_eV_per_angstrom": 0.068, "relaxation_settled": true, "thickest_mixed_layer_angstrom": 0.5, "contact_atoms": 51, "contact_atoms_over_3.6_angstrom_from_the_semiconductors": 33, "structure_from_the_learned_potential": {"lattice_angstrom": [[8.311, 0.0, 0.0], [0.0, 8.311, 0.0], [-4.555, 2.446, 41.821]], "species": ["Sn", "Hf", "Sn", "Hf", "Sn", "Sn", "Hf", "Hf", "As", "As", "Hf", "Hf", "Hf", "As", "As", "In", "In", "In", "As", "As", "As", "As", "In", "Al", "Al", "Al", "Al", "As", "As", "As", "As", "In", "In", "In", "In", "As", "As", "As", "As", "Al", "Al", "Al", "Al", "As", "As", "As", "As", "In", "In", "In", "In", "As", "As", "As", "As", "Al", "Al", "Al", "Al", "As", "As", "As", "As", "In", "In", "In", "In", "As", "As", "As", "As", "Al", "Al", "Al", "Al", "As", "As", "As", "As", "As", "Hf", "Hf", "Sn", "Sn", "Sn", "Hf", "Hf", "Sn", "Hf", "Sn", "Sn", "Hf", "Hf", "Hf", "Sn", "Sn", "Hf", "Hf", "Sn", "Sn", "Sn", "Sn", "Hf", "Hf", "Hf", "Hf", "Sn", "Sn", "Sn", "Sn", "Hf", "Hf", "Hf", "Hf", "Sn", "Sn", "Sn", "Sn", "Hf", "Hf"], "cartesian_positions_angstrom": [[4.437, 0.957, -14.757], [3.343, 4.051, -14.668], [8.681, 5.104, -14.46], [7.426, -0.121, -14.541], [5.186, 6.299, -14.14], [1.278, 2.003, -14.23], [2.166, 7.402, -13.97], [6.391, 2.998, -13.709], [4.32, 4.052, -12.204], [6.232, 0.572, -11.987], [8.024, 6.649, -11.812], [3.635, 1.512, -12.008], [8.651, 1.466, -11.55], [7.699, 4.024, -11.626], [2.115, 7.783, -11.35], [5.442, 6.112, -10.669], [2.085, 3.557, -10.562], [6.32, 2.472, -9.779], [-0.432, 6.315, -8.708], [3.982, 2.072, -8.799], [0.338, 1.967, -8.701], [4.292, 6.268, -8.322], [2.008, 5.993, -9.37], [0.003, -0.03, -7.268], [-0.037, 4.151, -7.382], [4.188, 8.436, -7.213], [4.154, 4.072, -7.215], [6.259, 0.044, -5.879], [6.252, 4.11, -5.91], [2.087, 0.002, -5.906], [2.031, 4.156, -5.942], [6.233, 6.233, -4.298], [6.233, 2.078, -4.298], [2.078, 6.233, -4.298], [2.078, 2.078, -4.298], [0.0, 6.233, -2.695], [0.0, 2.078, -2.695], [4.156, 6.233, -2.695], [4.156, 2.078, -2.695], [0.0, 0.0, -1.348], [0.0, 4.156, -1.348], [4.156, 8.311, -1.348], [4.156, 4.156, -1.348], [6.233, 0.0, 0.0], [6.233, 4.156, 0.0], [2.078, 0.0, 0.0], [2.078, 4.156, 0.0], [6.233, 6.233, 1.603], [6.233, 2.078, 1.603], [2.078, 6.233, 1.603], [2.078, 2.078, 1.603], [0.0, 6.233, 3.206], [0.0, 2.078, 3.206], [4.156, 6.233, 3.206], [4.156, 2.078, 3.206], [0.0, 0.0, 4.554], [0.0, 4.156, 4.554], [4.156, 8.311, 4.554], [4.156, 4.156, 4.554], [6.238, -0.024, 5.89], [6.231, 4.174, 5.902], [2.073, -0.004, 5.917], [2.079, 4.143, 5.911], [6.234, 2.067, 7.448], [2.093, 6.22, 7.512], [6.221, 6.24, 7.533], [2.063, 2.073, 7.534], [4.194, 2.003, 9.074], [0.012, 6.239, 9.133], [8.258, 2.119, 9.116], [4.15, 6.219, 9.156], [4.227, 4.053, 10.42], [8.265, 0.026, 10.433], [8.216, 4.184, 10.522], [4.169, 8.312, 10.556], [2.114, 3.894, 11.73], [1.98, 0.434, 11.836], [6.292, 8.142, 11.882], [6.16, 4.196, 11.989], [2.885, 6.254, 12.46], [5.382, 6.369, 13.57], [1.377, 2.277, 13.77], [0.149, 5.081, 14.262], [4.212, 1.045, 14.275], [7.416, 0.459, 14.49], [6.164, 3.25, 14.51], [1.923, 7.458, 14.573], [3.327, 4.492, 14.765], [7.004, 6.376, 16.402], [4.154, 7.296, 16.473], [8.292, 3.155, 16.598], [2.837, 2.153, 16.636], [1.887, 5.435, 17.267], [6.029, 1.225, 17.232], [5.109, 4.106, 17.214], [0.797, 8.288, 17.254], [0.952, 2.264, 19.217], [5.095, 6.408, 19.106], [7.949, 5.245, 19.188], [3.839, 1.037, 19.337], [2.981, 4.408, 19.84], [7.134, 0.234, 19.812], [5.983, 3.097, 19.933], [1.801, 7.265, 19.988], [2.803, 2.145, 21.891], [6.97, 6.292, 21.778], [8.206, 3.261, 21.98], [4.072, 7.359, 21.929], [0.783, -0.043, 22.578], [4.888, 4.191, 22.434], [1.87, 5.384, 22.652], [6.006, 1.241, 22.544], [0.95, 2.202, 24.552], [5.043, 6.371, 24.562], [7.915, 5.313, 24.559], [3.785, 1.014, 24.662], [2.847, 4.442, 25.258], [7.039, 0.271, 25.098], [5.883, 3.121, 25.097], [1.77, 7.253, 25.394]]}, "structure_relaxed_in_r2scan": {"lattice_angstrom": [[8.311, 0.0, 0.0], [0.0, 8.311, 0.0], [-4.492, 2.479, 42.028]], "species": ["Sn", "Hf", "Sn", "Hf", "Sn", "Sn", "Hf", "Hf", "As", "As", "Hf", "Hf", "Hf", "As", "As", "In", "In", "In", "As", "As", "As", "As", "In", "Al", "Al", "Al", "Al", "As", "As", "As", "As", "In", "In", "In", "In", "As", "As", "As", "As", "Al", "Al", "Al", "Al", "As", "As", "As", "As", "In", "In", "In", "In", "As", "As", "As", "As", "Al", "Al", "Al", "Al", "As", "As", "As", "As", "In", "In", "In", "In", "As", "As", "As", "As", "Al", "Al", "Al", "Al", "As", "As", "As", "As", "As", "Hf", "Hf", "Sn", "Sn", "Sn", "Hf", "Hf", "Sn", "Hf", "Sn", "Sn", "Hf", "Hf", "Hf", "Sn", "Sn", "Hf", "Hf", "Sn", "Sn", "Sn", "Sn", "Hf", "Hf", "Hf", "Hf", "Sn", "Sn", "Sn", "Sn", "Hf", "Hf", "Hf", "Hf", "Sn", "Sn", "Sn", "Sn", "Hf", "Hf"], "cartesian_positions_angstrom": [[4.464, 0.924, -14.974], [3.378, 4.041, -14.745], [8.687, 5.132, -14.627], [7.394, -0.097, -14.683], [5.147, 6.303, -14.176], [1.25, 2.003, -14.344], [2.116, 7.443, -14.078], [6.411, 2.989, -13.812], [4.316, 4.011, -12.228], [6.179, 0.509, -12.049], [8.008, 6.616, -12.047], [3.574, 1.513, -12.318], [8.57, 1.471, -11.683], [7.727, 4.009, -11.725], [2.048, 7.795, -11.44], [5.539, 6.043, -10.65], [2.172, 3.316, -10.419], [6.272, 2.429, -9.884], [-0.428, 6.283, -8.666], [4.027, 2.124, -8.662], [0.266, 1.991, -8.689], [4.245, 6.282, -8.391], [1.971, 5.897, -9.552], [0.022, -0.044, -7.279], [-0.038, 4.16, -7.364], [4.215, 8.414, -7.2], [4.178, 4.129, -7.174], [6.286, 0.034, -5.873], [6.27, 4.132, -5.88], [2.099, -0.001, -5.904], [2.03, 4.159, -5.925], [6.233, 6.233, -4.298], [6.233, 2.078, -4.298], [2.078, 6.233, -4.298], [2.078, 2.078, -4.298], [0.0, 6.233, -2.695], [0.0, 2.078, -2.695], [4.156, 6.233, -2.695], [4.156, 2.078, -2.695], [0.0, 0.0, -1.348], [0.0, 4.156, -1.348], [4.156, 8.311, -1.348], [4.156, 4.156, -1.348], [6.233, 0.0, 0.0], [6.233, 4.156, 0.0], [2.078, 0.0, 0.0], [2.078, 4.156, 0.0], [6.233, 6.233, 1.603], [6.233, 2.078, 1.603], [2.078, 6.233, 1.603], [2.078, 2.078, 1.603], [0.0, 6.233, 3.206], [0.0, 2.078, 3.206], [4.156, 6.233, 3.206], [4.156, 2.078, 3.206], [0.0, 0.0, 4.554], [0.0, 4.156, 4.554], [4.156, 8.311, 4.554], [4.156, 4.156, 4.554], [6.235, -0.027, 5.891], [6.231, 4.174, 5.904], [2.07, 0.003, 5.917], [2.074, 4.147, 5.912], [6.226, 2.065, 7.443], [2.076, 6.227, 7.507], [6.215, 6.239, 7.532], [2.052, 2.08, 7.53], [4.18, 2.024, 9.061], [-0.003, 6.236, 9.131], [8.246, 2.109, 9.107], [4.131, 6.233, 9.137], [4.199, 4.08, 10.41], [8.255, 0.026, 10.441], [8.184, 4.172, 10.511], [4.13, 8.323, 10.521], [2.085, 3.862, 11.688], [1.986, 0.421, 11.824], [6.24, 8.132, 11.853], [6.133, 4.179, 11.959], [2.836, 6.25, 12.467], [5.374, 6.358, 13.56], [1.435, 2.261, 13.726], [0.232, 5.055, 14.241], [4.245, 1.043, 14.267], [7.447, 0.458, 14.493], [6.201, 3.248, 14.491], [1.94, 7.471, 14.605], [3.334, 4.458, 14.788], [7.024, 6.348, 16.307], [4.21, 7.294, 16.464], [8.326, 3.157, 16.563], [2.812, 2.138, 16.595], [1.93, 5.444, 17.287], [6.101, 1.215, 17.239], [5.127, 4.074, 17.24], [0.808, 8.234, 17.333], [0.931, 2.247, 19.189], [5.061, 6.38, 19.119], [7.914, 5.281, 19.1], [3.817, 0.998, 19.277], [2.917, 4.413, 19.892], [7.048, 0.277, 19.907], [5.938, 3.142, 20.015], [1.76, 7.256, 20.108], [2.818, 2.085, 21.85], [7.016, 6.225, 21.736], [8.242, 3.267, 21.96], [4.149, 7.336, 21.94], [0.835, -0.115, 22.721], [4.877, 4.155, 22.556], [1.947, 5.359, 22.754], [6.044, 1.252, 22.664], [0.993, 2.229, 24.532], [5.061, 6.414, 24.63], [7.921, 5.399, 24.597], [3.794, 1.092, 24.706], [2.832, 4.51, 25.389], [7.094, 0.32, 25.236], [5.931, 3.161, 25.184], [1.791, 7.311, 25.523]]}}, {"contact_face": "(100)", "contact_strains_percent": [4.2, 4.2], "area_angstrom2": 69.1, "formula": "Al16As32Hf27In14Sn24", "electron_barrier_eV": 0.21, "hole_barrier_eV": 1.15, "interface_energy_J_per_m2": 0.6, "rough_electron_barriers_at_the_semiconductors_upper_and_lower_faces_from_the_field_in_its_middle_eV": [0.27, 0.14], "depth_of_the_deepest_atom_whose_bonding_differs_from_the_bulks_angstrom": 4.4, "k_mesh": [4, 4, 1], "largest_force_eV_per_angstrom": 0.042, "relaxation_settled": true, "thickest_mixed_layer_angstrom": 0.1, "contact_atoms": 51, "contact_atoms_over_3.6_angstrom_from_the_semiconductors": 34, "structure_from_the_learned_potential": {"lattice_angstrom": [[8.311, 0.0, 0.0], [0.0, 8.311, 0.0], [1.78, -1.932, 39.26]], "species": ["Hf", "Hf", "Hf", "Hf", "Sn", "Sn", "Sn", "Sn", "Sn", "Sn", "Hf", "Hf", "Hf", "Sn", "Hf", "Sn", "Hf", "Hf", "As", "As", "As", "As", "In", "In", "Al", "Al", "Al", "Al", "As", "As", "As", "As", "In", "In", "In", "In", "As", "As", "As", "As", "Al", "Al", "Al", "Al", "As", "As", "As", "As", "In", "In", "In", "In", "As", "As", "As", "As", "Al", "Al", "Al", "Al", "As", "As", "As", "As", "In", "In", "In", "In", "As", "As", "As", "As", "Al", "Al", "Al", "Al", "As", "As", "As", "As", "Hf", "Hf", "Hf", "Sn", "Sn", "Hf", "Sn", "Sn", "Hf", "Hf", "Hf", "Sn", "Sn", "Sn", "Hf", "Hf", "Sn", "Hf", "Hf", "Sn", "Sn", "Sn", "Sn", "Hf", "Hf", "Hf", "Hf", "Sn", "Sn", "Sn", "Sn", "Hf", "Hf"], "cartesian_positions_angstrom": [[2.75, 5.99, -14.761], [8.361, 4.425, -14.63], [6.897, 1.822, -14.72], [4.219, 0.272, -14.626], [4.292, 3.271, -14.591], [1.67, 1.889, -13.997], [5.826, 6.054, -14.011], [0.144, 7.417, -14.59], [2.037, 4.512, -12.305], [6.35, 3.69, -12.287], [3.776, 2.172, -11.662], [4.482, 6.062, -11.418], [0.342, 2.124, -11.409], [6.198, 0.317, -12.295], [7.959, 6.148, -11.664], [2.213, 7.827, -12.302], [2.147, 4.051, -9.511], [6.28, 4.229, -9.494], [4.29, 2.27, -8.884], [4.13, 6.005, -8.768], [8.302, 2.309, -8.759], [0.128, 6.029, -8.904], [2.171, 0.225, -9.527], [6.276, 8.076, -9.508], [0.002, 0.018, -7.403], [0.025, 4.219, -7.228], [4.153, 8.328, -7.382], [4.175, 4.104, -7.221], [6.238, -0.004, -5.94], [6.254, 4.157, -5.912], [2.075, 0.004, -5.938], [2.097, 4.156, -5.907], [6.233, 6.233, -4.298], [6.233, 2.078, -4.298], [2.078, 6.233, -4.298], [2.078, 2.078, -4.298], [0.0, 6.233, -2.695], [0.0, 2.078, -2.695], [4.156, 6.233, -2.695], [4.156, 2.078, -2.695], [0.0, 0.0, -1.348], [0.0, 4.156, -1.348], [4.156, 8.311, -1.348], [4.156, 4.156, -1.348], [6.233, 0.0, 0.0], [6.233, 4.156, 0.0], [2.078, 0.0, 0.0], [2.078, 4.156, 0.0], [6.233, 6.233, 1.603], [6.233, 2.078, 1.603], [2.078, 6.233, 1.603], [2.078, 2.078, 1.603], [0.0, 6.233, 3.206], [0.0, 2.078, 3.206], [4.156, 6.233, 3.206], [4.156, 2.078, 3.206], [0.0, 0.0, 4.554], [0.0, 4.156, 4.554], [4.156, 8.311, 4.554], [4.156, 4.156, 4.554], [6.232, -0.032, 5.894], [6.223, 4.173, 5.928], [2.078, -0.009, 5.924], [2.085, 4.161, 5.913], [6.119, 2.048, 7.445], [2.167, 2.087, 7.502], [2.078, 6.222, 7.528], [6.202, 6.248, 7.55], [8.27, 2.03, 8.941], [4.136, 6.29, 9.152], [0.001, 6.165, 9.182], [4.176, 2.05, 9.203], [8.279, 0.091, 10.377], [8.15, 3.905, 10.437], [4.261, 4.206, 10.437], [4.094, 8.289, 10.633], [2.122, 4.032, 11.647], [6.32, 8.208, 11.83], [1.893, 0.08, 12.007], [6.185, 4.33, 12.058], [0.4, 6.01, 12.131], [2.036, 2.357, 13.692], [6.221, 6.524, 13.841], [3.243, 5.475, 14.005], [7.441, 1.298, 14.03], [5.241, 3.277, 14.564], [4.043, 0.402, 14.667], [-0.101, 4.415, 14.662], [1.119, 7.442, 14.647], [6.424, -0.027, 16.496], [2.268, 4.104, 16.48], [5.276, 5.412, 16.626], [1.155, 1.286, 16.611], [4.425, 2.116, 17.23], [7.255, 3.21, 17.259], [3.099, 7.34, 17.255], [8.562, 6.236, 17.228], [1.238, 7.286, 19.972], [5.391, 3.122, 19.974], [7.437, 0.977, 19.248], [3.257, 5.12, 19.244], [4.134, 0.043, 19.801], [-0.027, 4.192, 19.824], [6.331, 6.38, 19.237], [2.175, 2.225, 19.236], [7.043, 3.235, 22.586], [2.892, 7.394, 22.591], [0.926, 1.372, 21.942], [5.087, 5.539, 21.928], [8.191, 6.133, 22.35], [4.026, 1.964, 22.353], [6.317, 0.082, 21.835], [2.164, 4.236, 21.844]]}, "structure_relaxed_in_r2scan": {"lattice_angstrom": [[8.311, 0.0, 0.0], [0.0, 8.311, 0.0], [1.715, -1.864, 39.343]], "species": ["Hf", "Hf", "Hf", "Hf", "Sn", "Sn", "Sn", "Sn", "Sn", "Sn", "Hf", "Hf", "Hf", "Sn", "Hf", "Sn", "Hf", "Hf", "As", "As", "As", "As", "In", "In", "Al", "Al", "Al", "Al", "As", "As", "As", "As", "In", "In", "In", "In", "As", "As", "As", "As", "Al", "Al", "Al", "Al", "As", "As", "As", "As", "In", "In", "In", "In", "As", "As", "As", "As", "Al", "Al", "Al", "Al", "As", "As", "As", "As", "In", "In", "In", "In", "As", "As", "As", "As", "Al", "Al", "Al", "Al", "As", "As", "As", "As", "Hf", "Hf", "Hf", "Sn", "Sn", "Hf", "Sn", "Sn", "Hf", "Hf", "Hf", "Sn", "Sn", "Sn", "Hf", "Hf", "Sn", "Hf", "Hf", "Sn", "Sn", "Sn", "Sn", "Hf", "Hf", "Hf", "Hf", "Sn", "Sn", "Sn", "Sn", "Hf", "Hf"], "cartesian_positions_angstrom": [[2.682, 6.047, -14.826], [8.382, 4.458, -14.669], [6.846, 1.91, -14.809], [4.236, 0.289, -14.686], [4.262, 3.307, -14.611], [1.635, 1.952, -13.986], [5.798, 6.089, -13.988], [0.114, 7.472, -14.593], [2.102, 4.577, -12.338], [6.332, 3.716, -12.291], [3.805, 2.182, -11.628], [4.488, 6.075, -11.381], [0.343, 2.297, -11.398], [6.286, 0.339, -12.356], [8.021, 6.104, -11.597], [2.267, 7.856, -12.328], [2.142, 4.081, -9.492], [6.306, 4.236, -9.46], [4.309, 2.26, -8.87], [4.129, 5.991, -8.736], [8.294, 2.302, -8.743], [0.145, 6.037, -8.853], [2.156, 0.308, -9.562], [6.29, 8.038, -9.545], [-0.016, -0.008, -7.434], [0.042, 4.203, -7.204], [4.116, 8.316, -7.404], [4.181, 4.083, -7.213], [6.218, -0.006, -5.944], [6.26, 4.152, -5.903], [2.052, -0.0, -5.932], [2.109, 4.156, -5.889], [6.233, 6.233, -4.298], [6.233, 2.078, -4.298], [2.078, 6.233, -4.298], [2.078, 2.078, -4.298], [0.0, 6.233, -2.695], [0.0, 2.078, -2.695], [4.156, 6.233, -2.695], [4.156, 2.078, -2.695], [0.0, 0.0, -1.348], [0.0, 4.156, -1.348], [4.156, 8.311, -1.348], [4.156, 4.156, -1.348], [6.233, 0.0, 0.0], [6.233, 4.156, 0.0], [2.078, 0.0, 0.0], [2.078, 4.156, 0.0], [6.233, 6.233, 1.603], [6.233, 2.078, 1.603], [2.078, 6.233, 1.603], [2.078, 2.078, 1.603], [0.0, 6.233, 3.206], [0.0, 2.078, 3.206], [4.156, 6.233, 3.206], [4.156, 2.078, 3.206], [0.0, 0.0, 4.554], [0.0, 4.156, 4.554], [4.156, 8.311, 4.554], [4.156, 4.156, 4.554], [6.232, -0.046, 5.886], [6.225, 4.17, 5.924], [2.079, -0.015, 5.919], [2.084, 4.153, 5.9], [6.127, 2.034, 7.445], [2.178, 2.083, 7.501], [2.083, 6.207, 7.529], [6.21, 6.244, 7.564], [8.284, 1.99, 8.913], [4.133, 6.291, 9.138], [0.009, 6.124, 9.168], [4.181, 2.051, 9.194], [8.304, 0.059, 10.368], [8.161, 3.876, 10.402], [4.301, 4.212, 10.452], [4.093, 8.284, 10.635], [2.134, 3.982, 11.623], [6.334, 8.199, 11.768], [1.89, 0.064, 12.013], [6.228, 4.28, 12.059], [0.462, 5.97, 12.184], [2.033, 2.34, 13.698], [6.236, 6.534, 13.817], [3.289, 5.521, 13.964], [7.424, 1.293, 13.96], [5.267, 3.308, 14.628], [4.043, 0.4, 14.681], [-0.117, 4.388, 14.707], [1.122, 7.468, 14.675], [6.412, -0.011, 16.443], [2.3, 4.136, 16.408], [5.261, 5.508, 16.583], [1.095, 1.382, 16.574], [4.446, 2.157, 17.268], [7.222, 3.283, 17.367], [3.047, 7.425, 17.312], [8.571, 6.284, 17.233], [1.232, 7.286, 20.0], [5.389, 3.126, 20.053], [7.375, 0.934, 19.2], [3.231, 5.091, 19.183], [4.118, 0.026, 19.88], [-0.036, 4.165, 19.924], [6.337, 6.339, 19.248], [2.175, 2.224, 19.217], [7.112, 3.324, 22.698], [2.946, 7.457, 22.702], [0.933, 1.4, 21.949], [5.088, 5.56, 21.948], [8.169, 6.214, 22.374], [3.989, 2.032, 22.392], [6.287, 0.165, 21.866], [2.138, 4.315, 21.884]]}}], "notes_on_the_results": {"notes": ["in cell 1 the two interfaces together are rich in the semiconductor's anions, as the search could choose among a face's endings and add atoms; a real contact with fewer to draw on could have another barrier", "the search could add or remove atoms at the chemical potentials given, as if from a reservoir, and the interface energy includes what that gained; had the two crystals been their only source, with pure elements left over or the alloy's proportions shifted, the same cells would give 0.72 J/m², or less if those elements reacted in turn", "along (001) this ordered alloy is a stack of pure planes, and the search tried only three of each face's four endings, so which parent compound's layer meets the contact, and a surplus of up to a plane, may come from that limit or from only a slight preference"]}, "run_times": ["structure search with the learned potential PET-MAD, 2 runs (113 to 120 atoms): 519 to 627 s each on 16 vCPUs (AMD EPYC).", "r²SCAN relaxation in our DFT code, 2 runs (113 to 120 atoms): 206 to 220 s each on 16 vCPUs (AMD EPYC).", "r²SCAN single point in our DFT code (120 atoms): 3,767 s on 16 vCPUs (Intel Xeon).", "r²SCAN single point in our DFT code (113 atoms): 367 s on 16 vCPUs (Intel Xeon)."]}